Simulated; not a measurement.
{"formula": "CoZnSn", "space_group": "Cmcm", "property": "altermagnetism and spin splitting", "method": {"name": "r²SCAN", "program": "dft", "known_error": "Its classing of a given order agreed with a second analysis for all 137 antiferromagnets in our tests, so it is as sure as the calculated order and structure."}, "notes": ["The values leave out spin–orbit coupling.", "The remaining notes are on the crystal's structure and ground state.", "r²SCAN puts the magnetic metals Cr, Fe and Co too low in energy beside many of their compounds, so one that has been made can seem unstable, most of all where that element is among its competing phases. r²SCAN puts grey tin, the reference for Sn, about 0.1 eV per atom too far below white tin, the metal (against the real difference in Mehl et al., arXiv:2010.07168). So a metal's formation energy can be about 0.1 eV too high for each Sn atom, as our fit to measured intermetallics also finds, with a wide scatter. That changes its energy above the hull only where elemental Sn is a competing phase.", "r²SCAN can give a metal moments that are too large, or that the real one lacks, and can choose the wrong order."], "values": {"is_altermagnet": false, "largest_spin_moment_within_a_sphere_μB": 0.98}, "structure": {"cell": {"a": 3.896, "b": 9.106, "c": 5.175}, "sites": [["Co", "4c", 0, 0.4132, 0.25], ["Zn", "4a", 0, 0, 0], ["Sn", "4c", 0, 0.7049, 0.25]], "relaxed_in": "r²SCAN", "starting_structure": "a calculated one from the Alexandria database"}, "ground_state": {"method": "r²SCAN", "program": "dft", "energy_above_hull_meV_per_atom": 88, "magnetic_order": "antiferromagnetic"}, "notes_on_the_results": {"notes": ["In the calculated order, spins are opposed in all of the Co–Co pairs at 3.03 Å and in all at 3.90 Å. The real crystal's pattern can be another.", "It isn't an altermagnet, since a translation takes one spin's atoms to the other's, which makes the two spins' bands the same at every k-point. None of the orders that were searched is one."]}}